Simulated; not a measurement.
{"formula": "Sc2Cu2Ga", "space_group": "Immm", "property": "optical response and colour of a metal", "method": {"name": "r²SCAN", "program": "dft", "known_error": "In our tests on 21 metals, its reflectance near 633 nm missed the measured one by 4 percentage points in the median, but by 19 to 28 in copper, TiN and AuAl₂, and in an earlier test by 38 in VN."}, "notes": ["The spectrum is that of independent particles, without local fields or spin–orbit coupling. The free electrons' damping isn't calculated, but taken as 0.1 eV. The transitions between bands are smeared by 0.1 eV, and their lifetimes, which would smooth peaks and dips, are left out.", "A reflectance is a flat surface's at normal incidence, and the colour is that of its mirror reflection in daylight. They and ε are means over polarisations. The film is free-standing and has that mean ε, and the sunlight is AM1.5G. The sphere is far smaller than the wavelength, and a value for a range is a mean over photon energy.", "r²SCAN puts the filled d bands of Cu too high, so any transitions from them begin too low, in a true metal by some tenths of an eV. These are the figures of the magnetic order that is given, and can change much with that order. The plasma energy and colour can be far off if the moments are false.", "The lowest plasmon is taken as the first energy at which ε₁ rises through zero with an ε₂ under 2, or under 5 if that zero is sharp. The strongest peak of energy loss can lie far higher. Over 8 eV ε₁ often grazes zero, so the plasmon can be many eV wide, and another zero could have counted. Its energy hasn't been tested against measurement."], "caution": "The crystal's structure or ground state is in some doubt; see the notes after the results.", "values": {"unscreened_plasma_energy_of_free_electrons_eV": 4.09, "least_unscreened_plasma_energy_over_polarisations_eV": 3.74, "polarisation_of_plasmon_and_onset": "along a", "lowest_plasmon_eV": 13.78, "interband_onset_eV": null, "reflectance_percent": {"450 nm": 42, "550 nm": 53, "633 nm": 62, "650 nm": 63}, "permittivity_at_633_nm": {"ε1": -8.5, "ε2": 13}, "interband_ε2": {"0.5 eV": 41, "0.75 eV": 47, "1 eV": 42, "1.25 eV": 38, "1.5 eV": 25, "2 eV": 12, "3 eV": 7.0, "5 eV": 8.5}, "plasmonic_quality_−ε1/ε2_at_633_nm": 0.64, "colour_CIELAB": {"L*": 79, "a*": 3, "b*": 13, "C*": 13}, "sunlight_absorbed_by_an_opaque_piece_percent": 39, "daylight_through_a_10_nm_film_percent": 38, "width_of_hyperbolic_range_eV": 0.0, "absorption_of_a_small_sphere_in_water_um2_per_um3": {"400 to 700 nm": 25, "700 to 1350 nm": 4.9}, "mean_interband_ε2_from_800_to_2500_nm": 40}, "structure": {"cell": {"a": 4.081, "b": 5.145, "c": 8.014}, "sites": [["Sc", "4i", 0, 0, 0.3001], ["Cu", "4g", 0, 0.2681, 0], ["Ga", "2b", 0, 0.5, 0.5]], "relaxed_in": "r²SCAN", "starting_structure": "a calculated one from the Alexandria database"}, "ground_state": {"method": "r²SCAN", "program": "dft", "energy_above_hull_meV_per_atom": 42, "magnetic_order": "ferromagnetic", "kind_of_order_is_decided_in_this_method": false}, "notes_on_the_results": {"notes": ["The free electrons' plasma energy is 4.09 eV (4.4 along a, 3.7 along b and 4.1 along c). The plasmon is given for light polarised along a, where the crystal conducts best. That polarisation's ε₁ first rises through zero at 2.43 eV, but with an ε₂ of 7.4 that is too damped to count as a plasmon. The lowest zero that is sharp, or has little loss, is the plasmon at 13.78 eV.", "Up to 8 eV, the mean ε₂ of the transitions between bands has a local peak of 11 at 4.4 eV. For light polarised along a, the ε₂ of the transitions between bands is already over 1 at 0.3 eV, the lowest energy that is looked at, so no onset is given. A clear window, in which it stays under 1 just above the plasmon, is looked for only where the plasmon lies under 5 eV.", "At 633 nm, by axis, ε is −6.6 + 10i along a, −14 + 17i along b and −5.2 + 13i along c. Depending on the polarisation, it reflects 60% along a, 70% along b and 56% along c, a contrast of 14 points.", "The absorption of a small sphere of it in water has no strong, clear peak between 0.5 and 5 eV, but rises to 62 μm² per μm³ by 5 eV. The sphere's plasmon needs ε₁ near −3.5 and a small ε₂.", "From 2.43 eV to 3.46 eV, ε₁ is negative for one polarisation and positive for another, and that is the widest of several such stretches. But to count as hyperbolic it has to be larger in size than ε₂ in both, and no such range is 0.05 eV wide. Within that stretch it comes nearest at 2.94 eV, where ε is 2.9 + 7.3i along a, −3.1 + 7.6i along b and 0.74 + 6.3i along c.", "The remaining notes are on the crystal's structure and ground state.", "The magnetic order is undecided, since the lowest states are too close to rank with confidence. DFT often gives a metal weak moments that the real one lacks, so this one's may not be real."]}, "run_times": {"this_property": ["r²SCAN single point with independent-particle optics (5 atoms, 1,080 k-points, 75 bands, k·p interpolation between the k-points, spin-polarised): 4.7 min on 4 vCPUs (Intel Xeon)."]}}